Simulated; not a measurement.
{"formula": "AgV2O6", "space_group": "P-1", "property": "magnetic ground state among collinear orders", "method": {"name": "r²SCAN", "program": "dft", "known_error": "On insulators without a U in our tests, it told rightly whether a magnet has a net moment or is an antiferromagnet in 124 of 135, missed measured ordered moments by 0.4 μB on average, and gave an order to 9 of 22 that really have none. Its competing phases and elements may have used one too. Put on one zero, their energies agreed within 0.13 meV per atom in nine of ten, but about one magnetic run in fifty ended in another state."}, "notes": ["The moments are spins alone, and a site's is that within a sphere whose radius is about 0.4 of its atom's shortest bond.", "A label such as O1 counts that element's sites, in the structure's order."], "caution": "Some of these results are doubtful; see the notes after them.", "structure": {"cell": {"a": 3.588, "b": 4.985, "c": 6.677, "alpha": 69.18, "beta": 87.1, "gamma": 69.72}, "sites": [["Ag", "1a", 0, 0, 0], ["V", "2i", 0.1712, 0.6275, 0.6398], ["O", "2i", 0.0142, 0.9533, 0.6991], ["O", "2i", 0.3109, 0.3908, 0.4337], ["O", "2i", 0.2815, 0.3469, 0.8779]], "relaxed_in": "r²SCAN", "starting_structure": "a calculated one, made by putting other elements into a structure from the Materials Project or the Crystallography Open Database and relaxing it with the learned potential PET-OMat"}, "values": {"magnetic_order": "antiferromagnetic", "kind_of_order_is_decided_in_this_method": true, "net_moment_μB_per_formula_unit": 0.0, "site_moments_μB": {"Ag": [0.37, -0.37], "O1": [0.08, -0.08]}, "list_of_orders": [{"order": "the ground state's order (spins opposed in all of the Ag–Ag pairs at 3.59 Å, all at 4.99 Å, none at 5.03 Å and all at 6.68 Å)", "energy_meV_per_magnetic_atom": -45}, {"order": "spins opposed in none of the Ag–Ag pairs at 3.59 Å, all at 4.99 Å, all at 5.03 Å and none at 6.68 Å", "energy_meV_per_magnetic_atom": -18.7}, {"order": "spins opposed in all of the Ag–Ag pairs at 3.59 Å, none at 4.99 Å, all at 5.03 Å and all at 6.68 Å", "energy_meV_per_magnetic_atom": -16.3}, {"order": "spins opposed in none of the Ag–Ag pairs at 3.59 Å, none at 4.99 Å, none at 5.03 Å and all at 6.68 Å", "energy_meV_per_magnetic_atom": -15.9}, {"order": "parallel spins", "energy_meV_per_magnetic_atom": 0}]}, "ground_state": {"method": "r²SCAN", "program": "dft", "energy_above_hull_meV_per_atom": 17}, "notes_on_the_results": {"notes": ["By their coarse meshes of k-points, the list's energies can be several meV off.", "The crystal's relaxation moved far from the starting structure.", "Spins are opposed in all of the Ag–Ag pairs at 3.59 Å and in all at 4.99 Å. The spins form alternating (111) layers, 3.2 Å apart.", "This is the lowest state found from 13 collinear starts. The list's distances and energies, per Ag, are from rougher runs with fewer k-points, on the structure relaxed from parallel spins. With the full k-points, and relaxed only where that promised a gain, this state lies 46 meV per Ag below parallel spins. Relaxing this order promised next to no gain, so its structure is the one to which the parallel start relaxed. The list leaves out the state without moments, which lies at +7.7. In the list, the states at −18.7, −16.3, −15.9 and 0 are metals.", "Without a U, the gap in r²SCAN of a compound with moments on an open d shell can be several times too narrow."]}}